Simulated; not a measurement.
{"series": "Ions by the loss of F from HfF2Clₙ, in the gas", "what_changes": "the number of Cl ligands, n", "about": "These values are gathered from the members' own records, and the series may have further members that aren't given here. A pair of members is compared in the methods that have both. The methods disagree on it if two put it in opposite orders, each by more than any stated margin, and it's otherwise too close to tell if one is within that margin. Signs are counted likewise. A percentage is null where the mean size is within the margin. Agreement between methods doesn't show that they're right.", "quantities": [{"quantity": "the threshold at 0 K of dissociative attachment, with the electron on what is lost, in eV", "methods_and_checks": ["A threshold is the least energy that an electron has to bring for the parts at rest, with no barrier or resonance calculated, and a negative one means that the step gives out energy. Single points in PySCF, in a triple-zeta basis with diffuse functions (quadruple zeta for CCSD(T)), on ωB97X-D3(BJ) structures, with a shared spin–orbit shift and, unless the value is vertical, zero-point energy. A member may never have been made. Each ion has the lowest form that any start reached. Other isomers weren't searched for, and may lie lower. Thresholds of attachment aren't checked against measurements."], "members": [{"member": "e⁻ + HfF2 → HfF + F⁻", "ωB97M-V": 3.37, "PBE0-D3(BJ)": 3.36, "r²SCAN-D4": 3.57, "B2GP-PLYP-D3(BJ)": 3.4, "CCSD(T)": 3.46}, {"member": "e⁻ + HfF2Cl → HfFCl + F⁻", "note": "In the reference determinant of CCSD(T), HfFCl is a mixture of spins (⟨S²⟩ is 0.48, against 0.00 for a pure singlet), which makes CCSD(T) less sure.", "ωB97M-V": 3.34, "PBE0-D3(BJ)": 3.55, "r²SCAN-D4": 3.74, "B2GP-PLYP-D3(BJ)": 3.44, "CCSD(T)": 3.39}, {"member": "e⁻ + HfF2Cl2 → HfFCl2 + F⁻", "ωB97M-V": 3.55, "PBE0-D3(BJ)": 3.51, "r²SCAN-D4": 3.59, "B2GP-PLYP-D3(BJ)": 3.52, "CCSD(T)": 3.55}], "agreement": {"margin": 0.05, "all methods": {"on_each_member's_sign": {"agree": 3, "disagree": 0}, "on_each_pair's_order": {"agree": 0, "disagree": 2, "too_close_to_tell": 1}}, "PBE0-D3(BJ) against ωB97M-V": {"on_each_member's_sign": {"agree": 3, "disagree": 0}, "on_each_pair's_order": {"agree": 1, "disagree": 0, "too_close_to_tell": 2}, "mean_difference": 0.0533, "mean_absolute_difference_as_percent_of_the_mean_size": 2.5, "mean_absolute_difference_in_changes_between_members_as_percent_of_their_mean_size": 119.0}, "r²SCAN-D4 against ωB97M-V": {"on_each_member's_sign": {"agree": 3, "disagree": 0}, "on_each_pair's_order": {"agree": 0, "disagree": 1, "too_close_to_tell": 2}, "mean_difference": 0.213, "mean_absolute_difference_as_percent_of_the_mean_size": 6.2, "mean_absolute_difference_in_changes_between_members_as_percent_of_their_mean_size": 171.4}, "B2GP-PLYP-D3(BJ) against ωB97M-V": {"on_each_member's_sign": {"agree": 3, "disagree": 0}, "on_each_pair's_order": {"agree": 2, "disagree": 0, "too_close_to_tell": 1}, "mean_difference": 0.0333, "mean_absolute_difference_as_percent_of_the_mean_size": 1.6, "mean_absolute_difference_in_changes_between_members_as_percent_of_their_mean_size": 61.9}, "CCSD(T) against ωB97M-V": {"on_each_member's_sign": {"agree": 3, "disagree": 0}, "on_each_pair's_order": {"agree": 2, "disagree": 0, "too_close_to_tell": 1}, "mean_difference": 0.0467, "mean_absolute_difference_as_percent_of_the_mean_size": 1.4, "mean_absolute_difference_in_changes_between_members_as_percent_of_their_mean_size": 42.9}}}, {"quantity": "the threshold at 0 K of dissociative ionisation, in eV", "methods_and_checks": ["A threshold is the least energy that an electron has to bring for the parts at rest, with no barrier or resonance calculated, and a negative one means that the step gives out energy. Single points in PySCF, in a triple-zeta basis with diffuse functions (quadruple zeta for CCSD(T)), on ωB97X-D3(BJ) structures, with a shared spin–orbit shift and, unless the value is vertical, zero-point energy. A member may never have been made. Each ion has the lowest form that any start reached. Other isomers weren't searched for, and may lie lower. The check that follows covers only the members that are marked as within it. On 16 measured thresholds of dissociative ionisation (of halomethanes, three hydrides and three carbonyls), ωB97M-V is off by a mean of 0.25 eV (2.1%), which passes the limit of 3% that was set beforehand, as do its trends."], "members": [{"member": "e⁻ + HfF2 → HfF⁺ + F + 2 e⁻", "note": "In ωB97M-V, HfF⁺ is a mixture of spins (⟨S²⟩ is 0.38, against 0.00 for a pure singlet), and no energy is corrected for that.", "ωB97M-V": 13.86, "PBE0-D3(BJ)": 13.7, "r²SCAN-D4": 13.87, "B2GP-PLYP-D3(BJ)": 13.9, "CCSD(T)": 14.02}, {"member": "e⁻ + HfF2Cl → HfFCl⁺ + F + 2 e⁻", "ωB97M-V": 14.33, "PBE0-D3(BJ)": 14.22, "r²SCAN-D4": 14.4, "B2GP-PLYP-D3(BJ)": 14.33, "CCSD(T)": 14.39}, {"member": "e⁻ + HfF2Cl2 → HfFCl2⁺ + F + 2 e⁻", "ωB97M-V": 14.74, "PBE0-D3(BJ)": 14.58, "r²SCAN-D4": 14.75, "B2GP-PLYP-D3(BJ)": 14.74, "CCSD(T)": 14.78}], "agreement": {"margin": 0.05, "all methods": {"on_each_member's_sign": {"agree": 3, "disagree": 0}, "on_each_pair's_order": {"agree": 3, "disagree": 0}}, "PBE0-D3(BJ) against ωB97M-V": {"on_each_member's_sign": {"agree": 3, "disagree": 0}, "on_each_pair's_order": {"agree": 3, "disagree": 0}, "mean_difference": -0.143, "mean_absolute_difference_as_percent_of_the_mean_size": 1.0, "mean_absolute_difference_in_changes_between_members_as_percent_of_their_mean_size": 5.7}, "r²SCAN-D4 against ωB97M-V": {"on_each_member's_sign": {"agree": 3, "disagree": 0}, "on_each_pair's_order": {"agree": 3, "disagree": 0}, "mean_difference": 0.03, "mean_absolute_difference_as_percent_of_the_mean_size": 0.2, "mean_absolute_difference_in_changes_between_members_as_percent_of_their_mean_size": 6.8}, "B2GP-PLYP-D3(BJ) against ωB97M-V": {"on_each_member's_sign": {"agree": 3, "disagree": 0}, "on_each_pair's_order": {"agree": 3, "disagree": 0}, "mean_difference": 0.0133, "mean_absolute_difference_as_percent_of_the_mean_size": 0.1, "mean_absolute_difference_in_changes_between_members_as_percent_of_their_mean_size": 4.5}, "CCSD(T) against ωB97M-V": {"on_each_member's_sign": {"agree": 3, "disagree": 0}, "on_each_pair's_order": {"agree": 3, "disagree": 0}, "mean_difference": 0.0867, "mean_absolute_difference_as_percent_of_the_mean_size": 0.6, "mean_absolute_difference_in_changes_between_members_as_percent_of_their_mean_size": 13.6}}}, {"quantity": "the threshold at 0 K of dissociative attachment, with the electron on what remains, in eV", "methods_and_checks": ["A threshold is the least energy that an electron has to bring for the parts at rest, with no barrier or resonance calculated, and a negative one means that the step gives out energy. Single points in PySCF, in a triple-zeta basis with diffuse functions (quadruple zeta for CCSD(T)), on ωB97X-D3(BJ) structures, with a shared spin–orbit shift and, unless the value is vertical, zero-point energy. A member may never have been made. Each ion has the lowest form that any start reached. Other isomers weren't searched for, and may lie lower. Thresholds of attachment aren't checked against measurements."], "members": [{"member": "e⁻ + HfF2 → HfF⁻ + F", "ωB97M-V": 6.72, "PBE0-D3(BJ)": 6.36, "r²SCAN-D4": 6.56, "B2GP-PLYP-D3(BJ)": 6.71, "CCSD(T)": 6.69}, {"member": "e⁻ + HfF2Cl → HfFCl⁻ + F", "ωB97M-V": 5.57, "PBE0-D3(BJ)": 5.64, "r²SCAN-D4": 5.93, "B2GP-PLYP-D3(BJ)": 5.64, "CCSD(T)": 5.57}, {"member": "e⁻ + HfF2Cl2 → HfFCl2⁻ + F", "ωB97M-V": 5.54, "PBE0-D3(BJ)": 5.53, "r²SCAN-D4": 5.78, "B2GP-PLYP-D3(BJ)": 5.55, "CCSD(T)": 5.46}], "agreement": {"margin": 0.05, "all methods": {"on_each_member's_sign": {"agree": 3, "disagree": 0}, "on_each_pair's_order": {"agree": 2, "disagree": 0, "too_close_to_tell": 1}}, "PBE0-D3(BJ) against ωB97M-V": {"on_each_member's_sign": {"agree": 3, "disagree": 0}, "on_each_pair's_order": {"agree": 2, "disagree": 0, "too_close_to_tell": 1}, "mean_difference": -0.1, "mean_absolute_difference_as_percent_of_the_mean_size": 2.5, "mean_absolute_difference_in_changes_between_members_as_percent_of_their_mean_size": 36.4}, "r²SCAN-D4 against ωB97M-V": {"on_each_member's_sign": {"agree": 3, "disagree": 0}, "on_each_pair's_order": {"agree": 2, "disagree": 0, "too_close_to_tell": 1}, "mean_difference": 0.147, "mean_absolute_difference_as_percent_of_the_mean_size": 4.3, "mean_absolute_difference_in_changes_between_members_as_percent_of_their_mean_size": 44.1}, "B2GP-PLYP-D3(BJ) against ωB97M-V": {"on_each_member's_sign": {"agree": 3, "disagree": 0}, "on_each_pair's_order": {"agree": 2, "disagree": 0, "too_close_to_tell": 1}, "mean_difference": 0.0233, "mean_absolute_difference_as_percent_of_the_mean_size": 0.5, "mean_absolute_difference_in_changes_between_members_as_percent_of_their_mean_size": 6.8}, "CCSD(T) against ωB97M-V": {"on_each_member's_sign": {"agree": 3, "disagree": 0}, "on_each_pair's_order": {"agree": 2, "disagree": 0, "too_close_to_tell": 1}, "mean_difference": -0.0367, "mean_absolute_difference_as_percent_of_the_mean_size": 0.6, "mean_absolute_difference_in_changes_between_members_as_percent_of_their_mean_size": 6.8}}}]}